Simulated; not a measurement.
{"formula": "AlVTe2O8", "space_group": "P2_1/c", "property": "the gap in a hybrid whose exact exchange follows the crystal's screening at every distance", "method": {"name": "a range-separated dielectric-dependent hybrid, starting from the crystal as relaxed in r²SCAN+rVV10", "program": "dft", "run_in": "DD-RSH-CAM with spin–orbit coupling", "in_general": "DD-RSH-CAM (Chen et al., 2018, Phys. Rev. Materials 2, 073803) has full exact exchange at short range, and at long range a share 1/ε∞, by r²SCAN. Elements beyond Ni bring spin–orbit coupling, except beside some lanthanides. Zero-point motion is omitted. On 37 semiconductors without O or Cu, at measured cells, its mean error was 0.16 eV, and plain HSE06's 0.22. Many oxides' gaps are 0.5 to 1 eV too wide. The DFT code gives the permittivity, the screening and the levels. Our own scripts fit the range, and find the band edges, taking levels between the k-mesh's points from a like hybrid of shorter range.", "caveats": ["Where a band edge is made of d levels whose shell isn't full, DD-RSH-CAM's gap can be far too wide: by 1 to 3 eV in the monoxides from MnO to NiO (Liu et al., 2020, J. Phys.: Condens. Matter 32, 015502). In our tests it is 0.7 eV too wide in TiO₂, whose shell is empty, and in LiCoO₂, whose cobalt has no moment, it is 6.5 eV where HSE06 gives 4.2."]}, "notes": ["Where a band edge is made of d levels whose shell isn't full, DD-RSH-CAM's gap can be far too wide: by 1 to 3 eV in the monoxides from MnO to NiO (Liu et al., 2020, J. Phys.: Condens. Matter 32, 015502). In our tests it is 0.7 eV too wide in TiO₂, whose shell is empty, and in LiCoO₂, whose cobalt has no moment, it is 6.5 eV where HSE06 gives 4.2."], "values": {"band_gap_by_DD-RSH-CAM_in_eV": 5.1, "excess_of_the_least_direct_gap_over_the_band_gap_by_DD-RSH-CAM_in_eV": 0, "electronic_permittivity_by_r²SCAN": 4.42, "inverse_range_of_the_screening_in_Å⁻¹": 1.35}, "structure": {"cell": {"a": 7.846, "b": 4.8, "c": 17.574, "beta": 113.23}, "sites": [["Al", "4e", 0.011, 0.2498, 0.1758], ["V", "4e", 0.2766, 0.2272, 0.4288], ["Te", "4e", 0.205, 0.6723, 0.0675], ["Te", "4e", 0.3339, 0.7373, 0.7796], ["O", "4e", 0.0332, 0.0798, 0.5796], ["O", "4e", 0.0989, 0.0449, 0.9008], ["O", "4e", 0.0991, 0.5689, 0.2501], ["O", "4e", 0.2226, 0.5675, 0.8624], ["O", "4e", 0.2342, 0.0769, 0.2148], ["O", "4e", 0.3335, 0.1094, 0.5336], ["O", "4e", 0.3738, 0.6116, 0.1795], ["O", "4e", 0.4522, 0.1234, 0.9196]], "relaxed_in": "r²SCAN+rVV10", "starting_structure": "a measured one from the Crystallography Open Database"}, "notes_on_the_results": {"notes": ["The DFT code calculated the crystal as relaxed in r²SCAN+rVV10, with no atom moved, and made its orbitals self-consistent in the dielectric-dependent hybrid DD-RSH-CAM. Here its share of exact exchange falls from 100% at short range to 22.6% at long range, and the rest is PBE's. The share is half way down when two electrons are 0.35 Å apart.", "The share at long range is the inverse of the electronic permittivity, which by perturbation theory in r²SCAN is 4.42, the mean of the principal values 4.03, 4.31 and 4.93.", "The inverse range, μ = 1.35 Å⁻¹, is fitted to the screening, as calculated at 1390 wavevectors in the random-phase approximation on r²SCAN's bands.", "Band gap in DD-RSH-CAM, with spin–orbit coupling: 5.10 eV, direct, at the zone-boundary point k = (0.5, 0, 0). Without the coupling the band gap is 5.11 eV. The change that the coupling makes was found on a coarser k-mesh. Here k is in the reciprocal axes of the conventional cell."]}, "run_times": {"this_calculation": ["r²SCAN DFPT permittivity and Born charges with their ground state (48 atoms, 24 k-points, further k-points of its own for the field's response): 68 s on 16 vCPUs (AMD EPYC).", "RPA@r²SCAN dielectric matrix at one q-point with its ground state (48 atoms, 2 k-points, 2,537 empty bands, 100 eV screening cutoff): 1.9 min on 16 vCPUs (AMD EPYC).", "DD-RSH-CAM single point (48 atoms, 18 k-points): 4.9 min on 32 vCPUs (Intel Xeon).", "DD-RSH-CAM single point (48 atoms, 8 k-points): 6.6 min on 16 vCPUs (AMD EPYC).", "DD-RSH-CAM's screened stand-in single point with band energies (48 atoms, 18 k-points, bands at 9 k-points): 6.3 min on 32 vCPUs (AMD EPYC).", "DD-RSH-CAM's screened stand-in single point with band energies (48 atoms, 8 k-points, bands at 7 k-points): 6.7 min on 16 vCPUs (AMD EPYC).", "r²SCAN+SOC single point with band energies (48 atoms, 12 k-points, with a search for the band edges over many further k-points): 44 s on 16 vCPUs (AMD EPYC).", "DD-RSH-CAM+SOC single point (48 atoms, 8 k-points): 19 min on 32 vCPUs (AMD EPYC).", "DD-RSH-CAM's screened stand-in+SOC single point with band energies (48 atoms, 8 k-points, bands at 3 k-points): 14 min on 32 vCPUs (AMD EPYC).", "Together these used 28 vCPU-hours."]}}